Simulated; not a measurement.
{"formula": "MgAg2Au", "space_group": "P4/mmm", "property": "Mössbauer parameters", "of": {"nucleus": "197Au"}, "method": {"name": "r²SCAN", "program": "dft", "known_error": "Those of linear gold(I) were 11 to 38% too small, and those of square-planar gold(III) up to 1.9 mm/s off, most of all where the measured one is near zero."}, "notes": ["Spin–orbit coupling is left out, which can move the gradients at and beside Au. In our tests it moved some heavy elements' by next to nothing, and Bi's in Bi₂Se₃ by over half.", "The line was fitted to shifts from −1.47 to +2.45 mm/s, so one outside that range may be further off."], "caution": "The crystal's structure or ground state is in some doubt; see the notes after the results.", "structure": {"cell": {"a": 4.041, "c": 4.255}, "sites": [["Mg", "1a", 0, 0, 0], ["Ag", "2e", 0, 0.5, 0.5], ["Au", "1c", 0.5, 0.5, 0]], "relaxed_in": "r²SCAN", "starting_structure": "a calculated one from the Alexandria database"}, "values": {"sites": {"Au": {"isomer_shift_mm_per_s": null, "quadrupole_splitting_mm_per_s": -0.91, "Vzz_1e21_V_per_m2": -8.58, "asymmetry": 0, "Vzz_axis": "along c"}}}, "ground_state": {"method": "r²SCAN", "program": "dft", "energy_above_hull_meV_per_atom": 47, "magnetic_order": "none"}, "notes_on_the_results": {"notes": ["The parameters are for atoms at rest. Velocities are for the γ ray of 77.3 keV. The splitting has the sign of eQVzz, for the ground level's tabulated quadrupole moment Q of +547 mb (Stone, IAEA, INDC(NDS)-0833, 2021).", "At Au the isomer shift comes out as +2.87 mm/s.", "By Löwdin's projections in the DFT code, Au's d orbitals hold 9.82 electrons, and dxy + dx²−y² − (dxz + dyz)/2 − dz² is +0.01, with z along the axis of Vzz. These counts move charge from anions to cations, so they compare only between sites with like neighbours, and to about 0.03 electron. A positive imbalance makes Vzz more positive, but uneven p orbitals, which aren't counted, often outweigh it.", "The isomer shift is against a source in Pt, from the density at the nucleus by a straight line that is fitted to the measured shifts of 12 sites. It misses those by nearly a fifth of their range, so the shift isn't given as a value.", "The remaining notes are on the crystal's structure and ground state.", "The crystal's relaxation began in space group Pmmm with 4 atoms in the primitive cell, and ended within 0.03 Å of the higher symmetry of space group P4/mmm.", "Another structure of this formula, one from OQMD in space group I4/mmm, lies 6 meV per atom below the crystal."]}, "run_times": {"this_property": ["r²SCAN single point with electric field gradients (4 atoms, 14,112 k-points): 2.1 min on 4 vCPUs (Intel Xeon).", "r²SCAN single point with electric field gradients on a coarser k-mesh as a check (4 atoms, 5,488 k-points): 58 s on 4 vCPUs (Intel Xeon).", "r²SCAN single point (4 atoms, 3,042 k-points): 13 s on 4 vCPUs (AMD EPYC).", "Together these used 13 vCPU-minutes."]}}